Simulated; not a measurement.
{"formula": "LaSnSb2", "space_group": "P4/nmm", "property": "Mössbauer parameters", "of": {"nucleus": "121Sb"}, "method": {"name": "r²SCAN+rVV10", "program": "dft", "known_error": "In our tests its isomer shifts missed 16 measured ones by 0.5 mm/s on average, and its quadrupole couplings missed 83 measured ones of various elements, three of them Sb's, by 10% in the median."}, "notes": ["The parameters are for atoms at rest. Velocities are for the γ ray of 37.13 keV. The coupling is eQVzz, for the ground level's tabulated quadrupole moment Q of −543 mb (Stone, IAEA, INDC(NDS)-0833, 2021). A site's number counts its element's sites in the structure's order.", "The isomer shift is against InSb, from the density at the nucleus by a straight line that is fitted to the measured shifts of 16 sites. In our tests that line put InSb itself at +0.47 mm/s, and not at zero. How well it ranks similar crystals hasn't been tested.", "Spin–orbit coupling is left out, which can move the gradients at and beside Sn and Sb. In our tests it moved some heavy elements' by next to nothing, and Bi's in Bi₂Se₃ by over half."], "values": {"sites": {"Sb1": {"isomer_shift_mm_per_s": -1.42, "quadrupole_coupling_mm_per_s": 15.16, "Vzz_1e21_V_per_m2": -34.6, "asymmetry": 0, "Vzz_axis": "along c"}, "Sb2": {"isomer_shift_mm_per_s": -0.53, "quadrupole_coupling_mm_per_s": -13.81, "Vzz_1e21_V_per_m2": 31.5, "asymmetry": 0, "Vzz_axis": "along c"}}, "mean_isomer_shift_mm_per_s": -0.97}, "structure": {"origin_choice": 2, "cell": {"a": 4.442, "c": 11.901}, "sites": [["La", "2c", 0.25, 0.25, 0.2826], ["Sn", "2a", 0.75, 0.25, 0], ["Sb", "2b", 0.75, 0.25, 0.5], ["Sb", "2c", 0.25, 0.25, 0.7801]], "relaxed_in": "r²SCAN+rVV10", "starting_structure": "a calculated one from the Alexandria database"}, "ground_state": {"method": "r²SCAN+rVV10", "program": "dft", "energy_above_hull_meV_per_atom": 115, "magnetic_order": "none"}, "notes_on_the_results": {"notes": ["By Löwdin's projections, Sb1's valence shell holds 1.68 s and 3.32 p electrons, of which the p orbital along the axis of Vzz holds 1.33 electrons, and the two across it 0.99 each on average; Sb2's valence shell holds 1.62 s and 3.51 p electrons, of which the p orbital along the axis of Vzz holds 1.02 electrons, and the two across it 1.25 each on average. These counts move charge from anions to cations, so they compare only between sites with like neighbours, and to about 0.03 electron. In our tests such counts followed large changes of a gradient, but not always those of about 10%. In a few test crystals an s electron was worth about −19 mm/s of shift, and a p electron +1."]}, "run_times": {"this_property": ["r²SCAN+rVV10 single point with electric field gradients, 2 runs (8 atoms): 14 s (784 k-points) and 19 s (1,690 k-points) on 16 vCPUs (Intel Xeon).", "r²SCAN+rVV10 single point (8 atoms, 384 k-points): 50 s on 4 vCPUs (Intel Xeon).", "Together these used 12 vCPU-minutes."]}}